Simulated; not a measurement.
{"formula": "GaAlS3", "space_group": "Cmc2_1", "property": "lattice thermal conductivity", "of": {"temperature_K": 600}, "method": {"name": "the phonons' Boltzmann equation with three-phonon, four-phonon and isotope scattering, and wave-like tunnelling between branches, on forces from r²SCAN+rVV10", "program": "The DFT code, phono3py 4.13 and FourPhonon 1.3, with our own scripts for the force constants", "known_error": "In our test of r²SCAN+rVV10 near 300 K on 14 crystals of layers or chains, and none of molecules, it was typically a factor of 1.4 from the measured value, and mostly too high."}, "notes": ["The crystal is taken as perfectly ordered, and any mixing of its elements on one kind of site, as in a solid solution, would usually lower the conductivity, and greatly if their masses differ widely.", "The conductivity is a mean over directions, for the perfect lattice as it is at 0 K, whether or not that survives to this temperature.", "The force constants were fitted to the forces in 142 randomly displaced supercells, with Born charges found by perturbation theory with r²SCAN.", "Across weak bonds the value is the least sure: in three layered crystals, other random supercells moved it by 11 to 24%, and the ratio of the best direction to the worst by up to 37%.", "The strongest bonds set the cubic forces' share, which says little of a loosely held atom.", "The carriers' medians are weighted by the heat that each mode carries, and that of the free path needn't be the product of the other two. These medians follow whichever modes still carry the heat, so more scattering can raise them.", "The carriers' speed along a direction is only its part that way, and the figures that name no direction are of the mean.", "Branches are counted from the lowest at each wavevector.", "The phonons' mesh has 918 wavevectors, and a listed mode's share of the heat is that of all its equivalent wavevectors together. The modes nearest Γ also stand for the longer waves that the mesh misses, so their shares, and those of the lowest frequencies, depend on the mesh.", "Tunnelling between branches is in the conductivity, and is left out of the shares of the heat and of the medians.", "An element's sites are numbered in the order in which the structure lists them.", "Wavevectors q are in the reciprocal axes of the conventional cell. After ≡ comes the shortest equivalent one.", "The remaining notes are on the crystal's structure and ground state.", "The gap in r²SCAN+rVV10 is typically 20 to 30% too narrow, by our tests."], "caution": "The crystal's structure or ground state is in some doubt; see the notes after the results.", "structure": {"cell": {"a": 3.599, "b": 18.502, "c": 5.874}, "sites": [["Ga", "4a", 0, 0.1181, 0], ["Al", "4a", 0, 0.3294, 0.0599], ["S", "4a", 0, 0.1112, 0.3766], ["S", "4a", 0, 0.2263, 0.7971], ["S", "4a", 0, 0.4322, 0.3275]], "relaxed_in": "r²SCAN+rVV10", "starting_structure": "a calculated one from the Alexandria database"}, "values": {"conductivity_W_per_m_K": 4.1, "conductivity_by_axis_W_per_m_K": {"a": 5.7, "b": 0.89, "c": 5.7}, "isotopically_pure_conductivity_W_per_m_K": 4.1, "conductivity_in_100_nm_grains_W_per_m_K": 3.0, "conductivity_by_axis_within_one_100_nm_grain_W_per_m_K": {"a": 4.5, "b": 0.52, "c": 4.0}, "frequency_below_which_heat_is_carried_in_100_nm_grains_cm-1": {"50%": 82, "90%": 175}, "percent_of_heat_by_the_lowest_three_branches_in_100_nm_grains": 59, "lattice_thermal_diffusivity_mm2_per_s": 2.0, "isochoric_heat_capacity_MJ_per_m3_K": 2.04, "heat_carriers": {"median_free_path_nm": 28, "median_speed_km_per_s": 3.1, "median_lifetime_ps": 6.5, "percent_of_heat_capacity_that_carries_half_the_heat": 0.93}, "heat_carriers_along_the_best_direction": {"median_speed_km_per_s": 2.5, "median_lifetime_ps": 4.6, "percent_of_heat_capacity_that_carries_half_the_heat": 1.4}, "heat_carriers_along_the_worst_direction": {"median_speed_km_per_s": 1.9, "median_lifetime_ps": 33, "percent_of_heat_capacity_that_carries_half_the_heat": 0.04}, "frequency_below_which_heat_is_carried_cm-1": {"50%": 58, "90%": 144}, "percent_of_heat_by_frequency_cm-1": {"0 to 50": 42, "50 to 75": 16, "75 to 100": 15, "100 to 125": 12, "125 to 150": 5, "150 to 175": 2, "175 to 200": 1, "200 to 225": 1, "over 225": 5}, "percent_of_heat_by_branch": {"1": 20, "2": 20, "3": 28, "4": 5, "5": 11, "6": 5, "7 to 30": 11}, "modes_that_carry_the_most_heat": [{"branch": 3, "at": "q = (0, 1/3, 1/9)", "equivalent_wavevectors": 4, "frequency_cm-1": 47, "speed_km_per_s": 7.0, "lifetime_ps": 20, "percent_of_heat": 3.9}, {"branch": 3, "at": "q = (0, 0, 1/9)", "equivalent_wavevectors": 2, "frequency_cm-1": 47, "speed_km_per_s": 7.2, "lifetime_ps": 21, "percent_of_heat": 2.7}, {"branch": 3, "at": "q = (1/17, 1/3, 0)", "equivalent_wavevectors": 4, "frequency_cm-1": 39, "speed_km_per_s": 5.8, "lifetime_ps": 18, "percent_of_heat": 2.2}, {"branch": 3, "at": "q = (0, 2/3, 1/9)", "equivalent_wavevectors": 4, "frequency_cm-1": 48, "speed_km_per_s": 6.4, "lifetime_ps": 17, "percent_of_heat": 2.1}, {"branch": 2, "at": "q = (1/17, 1/3, 1/9)", "equivalent_wavevectors": 8, "frequency_cm-1": 37, "speed_km_per_s": 3.9, "lifetime_ps": 19, "percent_of_heat": 2.0}, {"branch": 3, "at": "q = (1/17, 1/3, 1/9)", "equivalent_wavevectors": 8, "frequency_cm-1": 56, "speed_km_per_s": 6.0, "lifetime_ps": 7.5, "percent_of_heat": 1.9}, {"branch": 3, "at": "q = (1/17, 0, 0)", "equivalent_wavevectors": 2, "frequency_cm-1": 36, "speed_km_per_s": 6.3, "lifetime_ps": 21, "percent_of_heat": 1.7}, {"branch": 3, "at": "q = (1/17, 0, 1/9)", "equivalent_wavevectors": 4, "frequency_cm-1": 55, "speed_km_per_s": 6.2, "lifetime_ps": 8.0, "percent_of_heat": 1.2}], "heat_capacity_weighted_anharmonic_linewidth_percent_of_frequency": 3.8, "cubic_forces_at_classical_thermal_displacements_percent_of_harmonic": 22, "four_phonon_percent_of_heat_carrying_phonons_scattering": 8, "tunnelling_percent_of_conductivity": 7}, "ground_state": {"method": "r²SCAN+rVV10", "program": "dft", "energy_above_hull_meV_per_atom": 5, "magnetic_order": "none"}, "notes_on_the_results": {"notes": ["The conductivity would be 9% higher without four-phonon scattering, and 1% lower in the relaxation-time approximation.", "Our own correction for the longest sound waves, which phono3py's mesh samples poorly, gives 11% of the conductivity.", "The grains' walls are taken to scatter every phonon. The conductivity in grains includes 0.27 W/(m K) of tunnelling, which was calculated again with the walls' scattering added to the modes' widths. The values by axis within one grain include tunnelling.", "Tunnelling isn't calculated again for the mean values without four-phonon scattering and with one isotope of each element, but is held at 0.27 W/(m K).", "By the fitted force constants, the lowest optical mode at Γ is 69 cm⁻¹, moving the atoms mostly along a, with 56% of its kinetic energy on Ga and 35% on S (21% on S3 and 12% on S1); and the lowest mode of the waves that double the cell, at the zone-boundary point q = (1, 0, 0) ≡ (0, 1, 0), is 18 cm⁻¹, moving the atoms mostly along c, with 49% of its kinetic energy on S (17% on S2 and 17% on S1), 36% on Ga and 15% on Al. Under 40 cm⁻¹ the fit can be off by tens of cm⁻¹, and can hide a weak instability. A mode can be low because its atoms are heavy, so these shares needn't show which atom is held most loosely.", "A separate calculation of its harmonic spectrum, by frozen waves, found no imaginary mode at its own wavevectors.", "The remaining notes are on the crystal's structure and ground state.", "The crystal lies 5 meV per atom above another structure of this formula, one built by analogy with a form of GaCrSe₃, in space group Pnma."]}, "run_times": {"this_property": ["Drawing of randomly displaced supercells: 2 s on 4 vCPUs (AMD EPYC).", "r²SCAN+rVV10 single point, 142 runs: from 4 s (30 atoms, 12 k-points) to 21 s (40 atoms, 12 k-points) on 16 vCPUs (AMD EPYC), summing to 20 min.", "r²SCAN+rVV10 single point, 4 runs (30 atoms, 10 k-points): 12 to 15 s each on 4 vCPUs (AMD EPYC), summing to 53 s.", "r²SCAN DFPT permittivity and Born charges with their ground state (10 atoms, 60 k-points, further k-points of its own for the field's response): 15 s on 16 vCPUs (AMD EPYC).", "phono3py and FourPhonon, phonon Boltzmann transport with three-phonon scattering and randomly sampled four-phonon processes, after a fit of force constants to given forces (10 atoms, 918 three-phonon q-points): 3.9 min on 16 vCPUs (Intel Xeon).", "Together these used 6.6 vCPU-hours."]}}